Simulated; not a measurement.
{"material": "amorphous Si₁₃Sb₇Te₈₀", "family": "selector and phase-change alloys", "design": {"base": "Te", "second": "Sb", "second_percent": 7, "third": "Si", "third_percent": 13, "fourth": null, "fourth_percent": 0}, "nominal_atomic_percent": {"Sb": 7.0, "Si": 13.0, "Te": 80.0}, "method": "One cell of this glass, which learned potentials quenched from the melt and DFT then relaxed. One cell's values scatter about the glass's. The melts were cooled under a load, which was chosen to bring six trial glasses near their measured densities. So fast a quench leaves more disorder than a real glass has, and the composition may really crystallise or unmix. VASP then calculated the cells in r²SCAN+rVV10 at one k-point, without spin. A cell counts as relaxed if no force is over 0.15 eV/Å. A learned potential proposes how the ions follow a strain or a field, and directions in which it slides are pinned. That can leave one cell's modulus a fifth too high. The moduli are Voigt's averages, an upper bound. Neighbours are counted within 0.4 Å of the sum of their covalent radii but not across four-membered rings, and their means are over the atoms. The mean bond length averages each kind of bond's median. The formation energy is from the elements' crystals and molecules, whose runs had their own cutoff and k-meshes, with no correction. The electrons' responses are plain r²SCAN's. The spectrum is of independent electrons on a finer mesh, with the empty bands raised by HSE06's shift. Tauc's line is fitted where α is 100,000 to 400,000 per cm. The index is at 1550 nm, from that spectrum alone. The index leaves out the defects' absorption, below the Tauc gap or under 0.25 eV in r²SCAN. A nearly gapless cell's index can be a fifth from the others'.", "check_against_measurements": {"summary": "Against measurements on chalcogenide films and glasses, this method's mean error, and its root-mean-square error in a change, were: density 3% low and 4% (32 cases, and 1 with no value); Young's modulus 14% low and 20% (32 cases); index 7% high and 11% (18 cases); dielectric constant κ 4% high and 24% (8 cases, and 2 with no value); Tauc gap 22% low and 29% (27 cases). Over amorphous materials of all sorts, they were 1% high and 2% for 50 bond lengths, and 1% high and 13% for 53 coordination numbers. Between like materials the Tauc gap did no better than predicting no change. There were too few cases to judge dielectric constant κ. No formation energy or thermal conductivity was compared.", "properties": {"density": {"bar": "met", "least_change_taken_as_resolved": "10%"}, "Young's modulus": {"bar": "missed, with an error in a change of 20%, against a bar of 13% and 44% for predicting no change", "least_change_taken_as_resolved": "22%"}, "refractive index": {"bar": "missed, with an error in a change of 11%, against a bar of 3.5% and 22% for predicting no change", "least_change_taken_as_resolved": "13%"}, "mean bond length": {"bar": "missed, with an error in a change of 2.7% among films, against a bar of 2% and 22% for predicting no change", "least_change_taken_as_resolved": "4%"}, "mean coordination number": {"bar": "missed, with an error in a change of 13% (15% among films), against a bar of 10% and 69% for predicting no change", "least_change_taken_as_resolved": "17%"}}, "failed": {"Tauc gap, between like materials": "an error in a change of 29%, against a bar of 9% and 24% for predicting no change"}}, "atoms_in_the_cell": {"Sb": 6, "Si": 13, "Te": 78}, "density_g_per_cm3": 5.329, "youngs_modulus_gpa": 19.495, "mean_coordination": 2.433, "mean_bond_length_angstrom": 2.717, "formation_energy_ev_per_atom": 0.057, "refractive_index": 4.368, "tauc_gap_ev": 0.693, "bulk_modulus_gpa": 15.073, "shear_modulus_gpa": 7.589, "hse06_gap_between_levels_at_gamma_ev": 0.259, "failures": ["It gave no response to a field. Its gap in r²SCAN is under 0.25 eV, which is too narrow for a finite field."], "structure_from_the_learned_potential": {"cubic_cell_side_angstrom": 14.938, "positions_angstrom": {"Sb": [[2.82, 6.538, 8.897], [6.178, 9.37, 10.316], [7.401, 6.303, 13.29], [4.14, 3.844, 6.008], [0.384, 10.382, 5.203], [12.577, 10.237, 14.086]], "Si": [[2.012, 2.173, 8.456], [4.253, 4.549, 2.473], [5.302, 9.174, 14.136], [13.049, 6.787, 1.134], [2.749, 10.16, 7.658], [10.938, 7.201, 10.492], [0.016, 8.098, 0.756], [8.575, 8.777, 4.362], [10.329, 4.168, 12.666], [8.309, 14.717, 4.366], [13.609, 2.363, 12.442], [9.565, 1.742, 4.72], [10.63, 11.707, 4.609]], "Te": [[10.834, 5.257, 4.279], [13.874, 13.129, 5.433], [1.507, 4.327, 7.221], [11.86, 10.41, 6.355], [12.713, 6.133, 7.076], [5.036, 13.497, 2.236], [2.646, 11.806, 4.305], [12.846, 4.281, 0.794], [6.012, 2.999, 1.522], [2.619, 13.041, 10.386], [14.348, 6.938, 9.149], [0.079, 3.782, 14.059], [13.836, 14.087, 14.675], [9.183, 8.555, 11.641], [14.58, 0.06, 12.086], [5.395, 4.111, 13.961], [8.535, 6.511, 3.268], [12.914, 7.252, 3.645], [11.481, 1.402, 6.338], [10.163, 2.044, 2.281], [2.583, 0.738, 0.993], [5.531, 5.621, 8.362], [12.612, 8.993, 9.856], [3.599, 9.961, 0.918], [13.399, 3.15, 5.067], [8.671, 12.722, 5.826], [12.313, 5.66, 12.035], [5.833, 0.29, 4.472], [4.31, 13.723, 12.724], [3.29, 9.368, 10.003], [0.773, 14.721, 4.052], [11.25, 1.854, 13.175], [1.376, 13.204, 0.512], [4.914, 6.061, 4.358], [6.614, 14.619, 14.534], [10.166, 11.611, 14.519], [2.443, 4.877, 11.249], [0.295, 11.756, 11.272], [8.575, 4.28, 10.862], [3.833, 2.613, 10.172], [1.951, 7.62, 2.353], [10.119, 10.016, 2.819], [10.896, 13.073, 12.316], [6.192, 11.081, 12.695], [9.168, 14.327, 1.981], [6.235, 9.705, 4.146], [0.467, 11.202, 7.914], [14.776, 1.049, 9.018], [11.186, 7.867, 14.779], [10.296, 5.521, 8.687], [5.03, 0.035, 8.762], [14.073, 10.317, 1.58], [7.159, 8.115, 0.525], [3.447, 5.778, 0.424], [11.952, 13.436, 3.364], [7.563, 14.44, 10.594], [2.378, 8.235, 6.117], [6.656, 11.627, 8.718], [2.457, 3.183, 3.625], [4.587, 7.418, 12.504], [10.245, 11.533, 10.088], [0.672, 8.054, 13.276], [7.044, 11.597, 2.162], [6.34, 8.094, 7.29], [9.32, 0.622, 8.733], [4.383, 11.834, 6.69], [11.572, 13.758, 9.084], [6.805, 1.833, 7.184], [9.334, 4.839, 14.848], [1.796, 10.618, 13.477], [9.338, 8.865, 6.777], [2.955, 0.512, 6.854], [13.923, 1.555, 2.858], [13.458, 3.348, 10.125], [7.533, 1.476, 12.633], [0.38, 5.433, 3.784], [3.12, 1.343, 13.29], [8.181, 3.713, 5.354]]}}, "structure_relaxed_by_dft": {"cubic_cell_side_angstrom": 15.1, "positions_angstrom": {"Sb": [[2.679, 6.778, 8.841], [6.297, 9.355, 9.922], [7.264, 6.219, 13.209], [4.2, 3.921, 6.143], [0.321, 10.877, 5.095], [12.627, 10.098, 14.236]], "Si": [[2.121, 2.303, 8.663], [4.462, 4.67, 2.599], [5.067, 9.036, 14.097], [13.112, 6.735, 1.281], [2.857, 10.366, 7.76], [11.082, 7.455, 10.692], [14.991, 8.122, 0.873], [8.77, 9.071, 4.256], [10.501, 4.133, 12.717], [8.394, 14.838, 4.323], [13.816, 2.425, 12.446], [9.716, 1.681, 4.401], [10.805, 11.962, 4.652]], "Te": [[10.589, 5.279, 4.301], [14.043, 13.502, 5.557], [1.507, 4.348, 7.266], [11.959, 10.589, 6.414], [12.412, 5.965, 7.305], [5.038, 13.668, 2.183], [2.793, 11.652, 4.179], [13.069, 4.261, 0.879], [6.547, 3.601, 1.65], [2.653, 13.051, 10.477], [14.336, 6.681, 9.176], [0.179, 3.968, 13.908], [13.982, 14.682, 14.944], [9.354, 8.883, 11.758], [15.049, 0.178, 12.414], [5.383, 4.206, 14.216], [8.582, 6.832, 3.166], [12.958, 7.306, 3.786], [11.418, 1.604, 6.281], [10.478, 1.81, 1.994], [2.487, 0.627, 1.396], [5.452, 5.854, 8.516], [12.885, 9.042, 9.823], [3.478, 9.988, 0.74], [13.356, 3.262, 5.153], [8.771, 12.884, 5.837], [12.391, 5.71, 12.054], [5.979, 0.386, 4.701], [4.217, 13.098, 12.786], [3.388, 9.459, 10.096], [0.882, 0.218, 4.621], [11.5, 1.856, 13.29], [1.06, 13.391, 0.909], [5.011, 6.141, 4.576], [6.369, 15.052, 0.067], [10.413, 11.757, 14.631], [1.825, 4.673, 11.546], [0.22, 12.005, 11.279], [8.83, 3.765, 10.822], [3.715, 2.872, 10.548], [1.836, 7.695, 2.498], [10.394, 10.289, 2.793], [11.41, 13.023, 12.371], [6.114, 10.966, 12.79], [9.157, 14.298, 1.93], [6.413, 9.898, 3.825], [0.561, 11.476, 7.91], [0.011, 0.994, 9.109], [11.199, 7.834, 0.062], [10.038, 5.94, 8.87], [5.452, 0.33, 8.93], [14.168, 10.41, 1.538], [7.047, 8.051, 0.203], [3.457, 5.802, 0.552], [12.145, 13.756, 3.462], [7.968, 14.648, 10.97], [2.462, 8.279, 6.407], [6.349, 12.004, 9.035], [2.7, 3.235, 3.716], [4.214, 7.307, 12.531], [10.578, 11.379, 10.251], [0.482, 8.047, 13.505], [7.181, 11.778, 1.874], [6.404, 8.189, 7.254], [9.762, 0.228, 9.027], [4.58, 11.912, 6.726], [12.04, 13.761, 9.34], [7.034, 1.843, 7.065], [9.273, 4.821, 14.778], [1.691, 10.561, 13.558], [9.459, 9.137, 6.716], [3.209, 0.524, 7.237], [14.289, 1.744, 3.034], [13.477, 3.053, 10.015], [7.869, 1.739, 12.765], [0.221, 5.754, 3.991], [3.868, 0.924, 14.105], [8.173, 3.637, 4.745]]}}, "run_times": ["melt and quench on a learned NEP in LAMMPS, and an anneal on PET-MAD-S 1.6, 6 runs (97 to 102 atoms): 849 to 942 s each on 4 vCPUs (AMD EPYC).", "r²SCAN+rVV10 relaxation in VASP, 6 runs (97 to 102 atoms): 1,300 to 3,199 s each on 16 vCPUs (AMD EPYC).", "r²SCAN response to a field in VASP, with no result, 2 runs: 87 to 128 s each on 16 vCPUs (AMD EPYC, Intel Xeon).", "r²SCAN+rVV10 elastic constants in VASP, 5 runs (97 to 102 atoms): 884 to 1,965 s each on 16 vCPUs (AMD EPYC).", "HSE06 levels in VASP, 4 runs (97 to 102 atoms): 167 to 258 s each on 16 vCPUs (AMD EPYC, Intel Xeon).", "r²SCAN optical spectrum in VASP, 4 runs (97 to 102 atoms): 517 to 844 s each on 16 vCPUs (AMD EPYC, Intel Xeon).", "r²SCAN response to a field in VASP, 2 runs (98 to 102 atoms): 7,586 to 18,657 s each on 16 vCPUs (AMD EPYC).", "r²SCAN+rVV10 force constants in VASP (98 atoms): 1,052 s on 16 vCPUs (AMD EPYC)."]}